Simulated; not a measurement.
{"formula": "ZrPdCuAl", "space_group": "P-6m2", "property": "orbital make-up of the electronic states", "method": {"name": "r²SCAN, with Löwdin's projections of the states", "program": "our DFT code", "known_error": "In our tests on 61 crystals, our DFT code and VASP agreed within 0.05 eV on a centre and 1 point on a share nine times in ten, but another choice of orbitals often changes a share by 10 to 60% of itself, and typically moves a centre by 0.1 eV, or by 0.3 for an early metal's d and 0.7 for a metal's p."}, "notes": ["Our DFT code projects the states on free atoms' orbitals, made orthogonal by Löwdin's method, and our own script averages over energy, so counts and shares are approximate.", "A shell's centre is the mean energy of the middle 80% of its filled states, over all its element's atoms, and its marks are the means around their 10% and 90% points. Its count includes its share of the bonds, so a formally empty shell has one too.", "Energies are from the Fermi level, and states are counted down to −12 eV, or −17 for Zr 4d and Al 3p. A shell may have gaps between its marks, so its centre is a mean and needn't be a level. Weight in a distant band can pull a mark far out, and the centre too.", "Densities of states are of both spins, and are converged to about 5%, except beside narrow peaks and in dips. Those at the Fermi level are averaged over about 0.1 eV, so beside a steep edge they take in its tail.", "The rest of the states lies in shells that aren't named, such as most elements' outer s, or in no orbital, as between the atoms. Most metals' empty p shells aren't projected on, so their neighbours' counts and shares take in part of that weight."], "values": {"filled_shells": {"Zr 4d": {"electrons_per_atom": 3.0, "centre_eV": -2.32, "lower_mark_eV": -5.4, "upper_mark_eV": -0.3}, "Pd 4d": {"electrons_per_atom": 9.2, "centre_eV": -3.9, "lower_mark_eV": -5.2, "upper_mark_eV": -2.4}, "Cu 3d": {"electrons_per_atom": 9.7, "centre_eV": -3.51, "lower_mark_eV": -4.5, "upper_mark_eV": -2.6}, "Al 3p": {"electrons_per_atom": 2.5, "centre_eV": -2.85, "lower_mark_eV": -5.8, "upper_mark_eV": -0.4}}, "states_at_the_fermi_level_per_eV_per_atom": 0.61, "mean_states_per_eV_per_atom_in_ranges_from_the_fermi_level": {"−1.5 to 0 eV": 0.56, "−0.3 to 0 eV": 0.57, "0 to 0.3 eV": 0.42, "0 to 1.5 eV": 0.33}, "shares_at_the_fermi_level_percent": {"Zr 4d": 51, "Al 3p": 21, "Pd 4d": 8, "Cu 3d": 7, "the rest": 13}, "states_at_the_fermi_level_per_eV_per_atom_of_its_element": {"Zr 4d": 1.25, "Pd 4d": 0.2, "Cu 3d": 0.18, "Al 3p": 0.5}}, "structure": {"cell": {"a": 4.252, "c": 8.306}, "sites": [["Zr", "1a", 0, 0, 0], ["Zr", "1d", "1/3", "2/3", 0.5], ["Pd", "2g", 0, 0, 0.33], ["Cu", "2h", "1/3", "2/3", 0.1595], ["Al", "2i", "2/3", "1/3", 0.2334]], "relaxed_in": "r²SCAN", "starting_structure": "a calculated one from the Open Quantum Materials Database"}, "ground_state": {"method": "r²SCAN", "program": "our DFT code", "energy_above_hull_meV_per_atom": 22, "magnetic_order": "none"}, "notes_on_the_results": {"notes": ["Within 1.5 eV of the Fermi level the density of states, per eV and atom and averaged over about 0.1 eV, is highest (0.77) at −0.40 eV. It stays above half of that from −1.83 to +0.18 eV, which reaches beyond those 1.5 eV. Within 1.5 eV of the Fermi level it is lowest (0.21) at +1.35 eV."]}, "run_times": {"this_property": ["Our DFT code, r²SCAN single point with density of states (8 atoms, 500 k-points, 2,592-point k-mesh for the density of states): 52 s on 4 vCPUs (AMD EPYC)."]}}